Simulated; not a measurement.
{"formula": "V2O5", "space_group": "Pnma", "property": "point defect", "of": {"defect": "S on O's site", "site": ["O", "4c", 0.2882, 0.25, 0.8826]}, "method": {"name": "r²SCAN+rVV10 supercell at one k-point, searched from several starting structures in PBEsol, relaxed in VASP, given its energies by single points in our DFT code, corrected for its size, and set against HSE06's band edges", "program": "VASP 6.6.1 for the supercells' structures, with our DFT code for their energies, our DFT code for the band edges and the permittivity, and pydefect 0.10.1 for the correction", "known_error": "This sort of defect wasn't checked systematically, but donors' levels deeper than 0.1 eV were 0.4 eV from measured ones on average, and anion vacancies' 0.6 eV; formation energies were 0.5 eV off for Schottky and Frenkel pairs, nearly all in halides, and a like calculation of neutral oxygen vacancies was 0.8 eV off. All those tests but the oxygen vacancies' had VASP's energies for the supercells, and not our DFT code's. The cells weren't relaxed again in our DFT code, which would usually change the energies only slightly. A capture's relaxation and emission peak are more sensitive to that."}, "notes": ["The remaining notes are on the crystal's structure and ground state.", "In our tests on thirteen oxides of pentavalent V, the gap in r²SCAN was from 13% narrower than the measured one to 30% wider, and more often wider."], "caution": "Some of these results are doubtful; see the notes after them.", "structure": {"cell": {"a": 9.897, "b": 3.555, "c": 9.849}, "sites": [["V", "4c", 0.0703, 0.25, 0.1064], ["V", "4c", 0.374, 0.25, 0.0168], ["O", "4c", 0.0711, 0.25, 0.5372], ["O", "4c", 0.2441, 0.25, 0.1437], ["O", "4c", 0.2882, 0.25, 0.8826], ["O", "4c", 0.4359, 0.25, 0.544], ["O", "4c", 0.4955, 0.25, 0.2523]], "relaxed_in": "r²SCAN+rVV10", "starting_structure": "a calculated one from the Materials Project"}, "values": {"host_band_gap_eV": 3.56, "stable_charges": [4, 0], "further_charges_may_be_stable": true, "transition_levels": [{"charges": "+4/0", "above_valence_band_eV": 2.23, "below_conduction_band_eV": 1.34}], "formation_energy_with_fermi_level_at_valence_band_top_eV": {"+4": null, "+3": -1.41, "+2": null, "+1": 3.02, "0": 4.75}, "formation_energy_with_fermi_level_in_mid_gap_eV": null, "growth_for_these_energies": {"chemical_potentials_from_elements_at_0_K_eV": {"S": -3.07, "O": -0.83}, "in_equilibrium_with": ["solid V₃O₇ from the Materials Project", "solid VO(SO₄) from the Materials Project"]}, "capture_of_a_carrier": {"charge_before": 1, "captures": "electron", "zero_phonon_line_eV": 1.83, "relaxation_energy_eV": 0.94, "mean_phonon_energy_meV": 59, "huang_rhys_factor": 16.0, "classical_barrier_to_nonradiative_capture_eV": 0.21, "emission_peak_if_radiative_eV": 0.89, "emission_width_at_300_K_eV": 0.62}}, "ground_state": {"method": "r²SCAN+rVV10", "program": "our DFT code", "energy_above_hull_meV_per_atom": 26, "magnetic_order": "none"}, "notes_on_the_results": {"notes": ["Charges from +4 to −2 were calculated, in a supercell of 84 atoms whose images lie 9.8 Å apart. There, at one mean-value k-point, away from Γ, VASP relaxed 23 defect structures with PBEsol, and then, with r²SCAN+rVV10, the best at each charge that the defect held. A relaxation stops, often at its first step in the second functional, once it is predicted to gain under 4 meV more in the first or 8 meV in the second, and that gain is counted. One that runs out of steps may have up to 50 meV left. The size correction (after Kumagai and Oba) uses a static permittivity of 7 to 21 by axis. Of three sites it is on the one that is lowest at a charge of 0, by 0.45 and 1.22 eV in PBEsol. Its other charges were started only there, and on another site its levels may differ. Of the five sites that O has, only three were calculated.", "Aligned by the mean electrostatic potential, HSE06's valence-band top lies 0.63 eV below r²SCAN+rVV10's, and its conduction-band bottom 0.64 eV above r²SCAN+rVV10's, whose gap is 2.30 eV with the supercell's settings. Unless it is said below, a deep level stays put while those edges move, so its depth changes by that edge's shift.", "The formation energies and levels are from single points in our DFT code with r²SCAN+rVV10, at the same k-point, on the structures that VASP relaxed: the perfect cell's and the defect's at charges of +4, +3, +2, +1 and 0, and also as the trapped hole distorts it. The elements' energies are our DFT code's too, as the chemical potentials are. The structures, the spins, the orbitals that decide which states count and the relaxation that follows a capture are VASP's. So are r²SCAN's own gap and band edges above, and the energy by which the perfect crystal traps a carrier, which therefore compares only roughly with the energies here.", "The level (+4/0) takes more than one electron at once, but a charge between may be stable, so a negative U isn't shown.", "At a charge of 0, it has 1 V at 2.02 Å, where O had 1 V at 1.57 Å, and lies 0.4 Å off the site. At a charge of +4, it has 2 O at 1.60 Å, where O had 1 V at 1.57 Å, and lies 0.9 Å off the site, and 4 O atoms have moved 0.7 to 0.9 Å towards the defect's site.", "At a charge of +2 it or the atoms near it can rearrange, but the best such structure that was found didn't come out stable: it has 1 O at 1.60 Å, where O had 1 V at 1.57 Å, and lies 0.5 Å off the site, and 2 O atoms have moved 1.0 to 1.1 Å towards the defect's site.", "By these energies the crystal can't form from O₂ at 1000 K and 1 bar (−1.10 eV for O), so the growth that needs the least of that gas is taken, whether or not it is the best.", "At a charge of +1 the defect can capture an electron from the conduction-band bottom, which frees 1.83 eV. The atoms then move, by 2.2 amu^½ Å in mass-weighted distance, and give 0.94 eV to phonons, so the emission peaks at 0.89 eV. Of that relaxation, 0.24 eV is the correction for the cell's size, mostly for the ions' polarisation beyond it. The motion and its forces are only those within the cell. By the forces that set off that motion, the phonons' mean energy is 59 meV, and so the Huang–Rhys factor is 16. That makes the band 0.56 eV wide at half its height in the cold, and 0.62 eV at 300 K. The two states' parabolas cross 0.21 eV up, which is the classical barrier to capture without light. Any error in HSE06's gap passes into these energies. This capture is at the level (+1/0), 1.73 eV above the valence-band top and 1.83 eV below the conduction-band bottom. That isn't among the levels above, since the state at a charge of +1 misses being stable by 0.49 eV where it comes nearest. In that state, with one unpaired electron and 61% of the atoms' spin on one S, it has 1 V at 2.19 Å, where O had 1 V at 1.57 Å, and lies 0.3 Å off the site. Stiff modes rule the phonons' mean energy, so the Huang–Rhys factor is a lower bound. The electron is taken from its band's edge, though by this method it first traps itself in this crystal, by 0.22 eV, which would lower the zero-phonon line by as much. In our tests in GaN, this method's emission peaks were 0.15 to 0.9 eV too low.", "With the Fermi level near enough to the valence-band top its energy is below zero, so it would form until it had pushed the Fermi level back.", "The size correction reaches 1.7 eV, so the energy at a charge of +4 is less sure. No charge more positive than +4 was calculated, though it may reach one, so a level may be missing, and the formation energy too high. An electron that might trap itself beside it wasn't sought. Only the nearest neighbours are listed, so longer bonds may be left out. In such a compound of V, HSE06's gap may be too wide as well as too narrow, and the levels' depths err with it. The edges' error also passes into the formation energies of charged states, and of those with a shallow or localised carrier.", "At one or more charges, the potentials at the distant atoms, on which the correction for the supercell's size is aligned, disagree among themselves. So that correction is unusually uncertain there, and the values that it's likeliest to spoil aren't given.", "With two or more holes, this defect may have a lower structure than the search found, since the atoms around it can then bond or move in more ways than were tried. So the values that this is likeliest to change aren't given, and the others are for the structures that were found.", "The remaining notes are on the crystal's structure and ground state.", "The crystal lies 26 meV per atom above another structure of this formula, one from our own calculations in space group P4/n."]}, "run_times": {"this_property": ["Our DFT code, r²SCAN single point (28 atoms, 32 k-points): 16 s on 4 vCPUs (AMD EPYC).", "Our DFT code, r²SCAN single point (28 atoms, 108 k-points): 9 s on 16 vCPUs (AMD EPYC).", "Our DFT code, r²SCAN single point with band energies, 3 runs (28 atoms, 32 k-points): from 8 s (bands at 30 k-points) to 13 s (bands at 67 k-points) on 16 vCPUs (AMD EPYC), summing to 29 s.", "Our DFT code, r²SCAN single point with band energies (28 atoms, 72 k-points, bands at 4 k-points): 19 s on 4 vCPUs (AMD EPYC).", "Our DFT code, HSE06 single point with band energies (28 atoms, 32 k-points, bands at 2 k-points): 3.0 min on 16 vCPUs (AMD EPYC).", "Our DFT code, r²SCAN DFPT Γ-point phonons, permittivity and Born charges with their ground state (28 atoms, 40 k-points, further k-points of its own for the field's response): 83 s on 16 vCPUs (AMD EPYC).", "pydefect, finite-size charge corrections, 31 runs: 2 to 5 s each on 4 vCPUs, summing to 82 s.", "Our DFT code, r²SCAN+rVV10 single point, 7 runs (84 atoms, 1 k-point): from 42 s to 2.3 min (spin-polarised, charged cell) on 4 vCPUs (Intel Xeon), summing to 9.4 min.", "Our DFT code, r²SCAN+rVV10 single point with band energies, 2 runs (28 atoms, 72 k-points): 35 s (bands at 4 k-points) and 59 s (bands at 13 k-points) on 4 vCPUs (Intel Xeon).", "Its runs, timed or not, include those on the perfect crystal, and any on an element, but not those behind its hull of competing phases."]}}